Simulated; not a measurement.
{"formula": "Ti4RhC2S", "space_group": "P-6m2", "property": "plasma frequency and Fermi velocity", "method": {"name": "r²SCAN", "program": "The DFT code and BoltzTraP2 26.3.1", "known_error": "In our tests on 28 metals, its plasma frequencies missed the measured ones by 13% in the median and were mostly too high, most of all in the magnets Fe and FeSn, at 1.7 and 2.6 times the measured."}, "notes": ["BoltzTraP2 interpolated the bands from 192 irreducible k-points. The sums over the Fermi surface are at 300 K, without spin–orbit coupling. The plasma frequency is Drude's, unscreened. All electrons are taken to have one mean free path λ, which isn't calculated. Correlations that make electrons heavier are left out."], "values": {"plasma_frequency_eV": 3.12, "rms_fermi_velocity_1e5_m_per_s": 4.25, "resistivity_times_mean_free_path_1e-16_ohm_m2": 23.7, "lowest_plasma_frequency_eV": 1.9, "highest_plasma_frequency_eV": 3.57, "resistivity_times_mean_free_path_along_best_axis_1e-16_ohm_m2": 18.3, "resistivity_times_mean_free_path_along_worst_axis_1e-16_ohm_m2": 58.1}, "structure": {"cell": {"a": 3.105, "c": 12.029}, "sites": [["Ti", "2g", 0, 0, 0.358], ["Ti", "2h", "1/3", "2/3", 0.1647], ["Rh", "1a", 0, 0, 0], ["C", "2i", "2/3", "1/3", 0.2611], ["S", "1d", "1/3", "2/3", 0.5]], "relaxed_in": "r²SCAN", "starting_structure": "a calculated one from the Open Quantum Materials Database"}, "ground_state": {"method": "r²SCAN", "program": "dft", "energy_above_hull_meV_per_atom": 84, "magnetic_order": "none"}, "notes_on_the_results": {"notes": ["The plasma frequency is 3.57 eV in the ab plane and 1.90 along c, with a root mean square of 3.12. On their own k-mesh, these sums have 0.26 states per eV and atom at the Fermi level.", "The resistivity times λ is 18.3 × 10⁻¹⁶ Ω m² in the ab plane and 58.1 along c, with a harmonic mean of 23.7."]}, "run_times": {"this_property": ["r²SCAN single point with band energies, 2 runs (8 atoms, 676 k-points): 16 s (bands at 81 k-points) and 24 s (bands at 192 k-points) on 4 vCPUs (AMD EPYC).", "r²SCAN single point with band energies (8 atoms, 676 k-points, bands at 320 k-points): 8 s on 16 vCPUs (AMD EPYC).", "BoltzTraP2, band interpolation and Boltzmann transport, 2 runs (8 atoms, 5 bands): 5 s (81 irreducible k-points) and 5 s (192 irreducible k-points) on 4 vCPUs (Intel Xeon).", "Together these used 5.5 vCPU-minutes."]}}